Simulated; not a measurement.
{"series": "Core levels of the close-packed faces of bare metals", "what_changes": "the metal", "about": "These values are gathered from the members' own records, and the series may have further members that aren't given here. A pair of members is compared in the methods that have both. The methods disagree on it if two put it in opposite orders, each by more than any stated margin, and it's otherwise too close to tell if one is within that margin. Signs are counted likewise. A percentage is null where the mean size is within the margin. Agreement between methods doesn't show that they're right.", "quantities": [{"quantity": "shift from the substrate's own line, of a top atom of the substrate's cation, metal or semiconductor, in eV", "methods_and_checks": ["Plane-wave PAW DFT in VASP 6.6.1, as the difference of total energies with and without a core hole, corrected on a surface for the hole's periodic images. Each functional takes the same structure, which r²SCAN+rVV10 in our DFT code relaxed, mostly from a learned potential's proposal. Each element's binding energies are tied to one measured line, so the functionals' agreement on their size shows little, and it's their changes between members that test them. The runs have a frozen core, and on our test molecules r²SCAN's 2p shifts of Al, Si, P and S were on average 6 to 7% larger than all-electron PySCF's, by up to 0.6 eV, and some metals' were off by as large a share or more. A small shift whose initial- and final-state parts nearly cancel can be off by a larger one. A member with unlike atoms of an element gives the sort that its note names. Unless the quantity names an element, that atom can be of another element from one member to the next, as the one that binds comes first. Outside metals each face has its own zero, its vacuum level, so a change of binding energy between faces includes that of their potentials, and spectra wouldn't show it as it stands. Members can differ in their site and coverage, and their own records have the known errors."], "members": [{"member": "bare Al(111)", "note": "2p3/2 of Al bonded to 9 Al; its sort is unchecked against measurements", "r²SCAN": -0.07, "RPBE": -0.03, "PBEsol": 0.01}, {"member": "bare Ti(0001)", "note": "2p3/2 of Ti bonded to 9 Ti; its sort is unchecked against measurements", "r²SCAN": -0.06, "RPBE": -0.05, "PBEsol": -0.04}, {"member": "bare Co(0001)", "note": "2p3/2 of Co bonded to 9 Co; its own record has a doubt", "r²SCAN": -0.13, "RPBE": -0.15, "PBEsol": -0.18}, {"member": "bare Ni(111)", "note": "2p3/2 of Ni bonded to 9 Ni; its own record has a doubt", "r²SCAN": -0.31, "RPBE": -0.34, "PBEsol": -0.36}, {"member": "bare Cu(111)", "note": "2p3/2 of Cu bonded to 9 Cu", "r²SCAN": -0.32, "RPBE": -0.31, "PBEsol": -0.32}, {"member": "bare Nb(110)", "note": "3d5/2 of Nb bonded to 10 Nb; its sort is unchecked against measurements", "r²SCAN": 0.33, "RPBE": 0.29, "PBEsol": 0.3}, {"member": "bare Mo(110)", "note": "3d5/2 of Mo bonded to 10 Mo", "r²SCAN": -0.19, "RPBE": -0.21, "PBEsol": -0.21}, {"member": "bare Ru(0001)", "note": "3d5/2 of Ru bonded to 9 Ru", "r²SCAN": -0.34, "RPBE": -0.35, "PBEsol": -0.33}, {"member": "bare Rh(111)", "note": "3d5/2 of Rh bonded to 9 Rh", "r²SCAN": -0.43, "RPBE": -0.44, "PBEsol": -0.44}, {"member": "bare Pd(111)", "note": "3d5/2 of Pd bonded to 9 Pd", "r²SCAN": -0.26, "RPBE": -0.28, "PBEsol": -0.29}, {"member": "bare Ag(111)", "note": "3d5/2 of Ag bonded to 9 Ag", "r²SCAN": -0.18, "RPBE": -0.17, "PBEsol": -0.18}, {"member": "bare Ta(110)", "note": "4f7/2 of Ta bonded to 10 Ta", "r²SCAN": 0.35, "RPBE": 0.33, "PBEsol": 0.34}, {"member": "bare W(110)", "note": "4f7/2 of W bonded to 10 W; its sort is unchecked against measurements", "r²SCAN": -0.23, "RPBE": -0.23, "PBEsol": -0.21}, {"member": "bare Re(0001)", "note": "4f7/2 of Re bonded to 9 Re", "r²SCAN": -0.24, "RPBE": -0.24, "PBEsol": -0.22}, {"member": "bare Ir(111)", "note": "4f7/2 of Ir bonded to 9 Ir", "r²SCAN": -0.47, "RPBE": -0.47, "PBEsol": -0.46}, {"member": "bare Pt(111)", "note": "4f7/2 of Pt bonded to 9 Pt", "r²SCAN": -0.34, "RPBE": -0.36, "PBEsol": -0.36}, {"member": "bare Au(111)", "note": "4f7/2 of Au bonded to 9 Au", "r²SCAN": -0.45, "RPBE": -0.43, "PBEsol": -0.43}], "agreement": {"margin": 0.1, "all methods": {"on_each_member's_sign": {"agree": 15, "disagree": 0, "too_close_to_tell": 2}, "on_each_pair's_order": {"agree": 90, "disagree": 0, "too_close_to_tell": 46}}, "RPBE against r²SCAN": {"on_each_member's_sign": {"agree": 15, "disagree": 0, "too_close_to_tell": 2}, "on_each_pair's_order": {"agree": 92, "disagree": 0, "too_close_to_tell": 44}, "mean_difference": -0.00588, "mean_absolute_difference_as_percent_of_the_mean_size": 6.0, "mean_absolute_difference_in_changes_between_members_as_percent_of_their_mean_size": 9.1}, "PBEsol against r²SCAN": {"on_each_member's_sign": {"agree": 15, "disagree": 0, "too_close_to_tell": 2}, "on_each_pair's_order": {"agree": 91, "disagree": 0, "too_close_to_tell": 45}, "mean_difference": -0.00235, "mean_absolute_difference_as_percent_of_the_mean_size": 8.5, "mean_absolute_difference_in_changes_between_members_as_percent_of_their_mean_size": 13.9}}}]}